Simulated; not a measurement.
{"formula": "Li3RuH7", "space_group": "P4_2/mnm", "property": "Mössbauer parameters", "of": {"nucleus": "99Ru"}, "method": {"name": "r²SCAN", "program": "dft", "known_error": "In our tests its isomer shifts missed 11 measured ones by 0.06 mm/s on average, of a range of 1.9."}, "notes": ["The parameters are for atoms at rest. Velocities are for the γ ray of 89.4 keV. The coupling is eQVzz, for the excited level's tabulated quadrupole moment Q of +231 mb (Stone, IAEA, INDC(NDS)-0833, 2021).", "The isomer shift is against Ru metal, from the density at the nucleus by a straight line that is fitted to the measured shifts of 11 sites. Four of those are complex ions, which we calculated in salts of our own choice. We haven't compared this nucleus's calculated couplings with measured ones.", "The remaining notes are on the crystal's structure and ground state.", "The gap in r²SCAN is typically 20 to 30% too narrow, by our tests."], "values": {"sites": {"Ru": {"isomer_shift_mm_per_s": -0.04, "quadrupole_coupling_mm_per_s": -0.69, "Vzz_1e21_V_per_m2": -8.87, "asymmetry": 0.12, "Vzz_axis": "at right angles to c (towards a neighbouring H)"}}}, "structure": {"cell": {"a": 8.432, "c": 4.884}, "sites": [["Li", "4f", 0.1124, 0.1124, 0], ["Li", "8i", 0.1952, 0.4615, 0], ["Ru", "4g", 0.2058, 0.7942, 0], ["H", "4g", 0.344, 0.656, 0], ["H", "8i", 0.059, 0.6556, 0], ["H", "8j", 0.2512, 0.2512, 0.1847], ["H", "8j", 0.4032, 0.4032, 0.2918]], "relaxed_in": "r²SCAN", "starting_structure": "a guess, made by putting other elements into another crystal's structure, and relaxing or resizing it with learned potentials"}, "ground_state": {"method": "r²SCAN", "program": "dft", "energy_above_hull_meV_per_atom": 0, "magnetic_order": "none"}, "notes_on_the_results": {"notes": ["By Löwdin's projections, Ru's d orbitals hold 7.56 electrons, and dxy + dx²−y² − (dxz + dyz)/2 − dz² is −0.52, with z along the axis of Vzz. These counts move charge from anions to cations, so they compare only between sites with like neighbours, and to about 0.03 electron. A positive imbalance makes Vzz more positive, but uneven p orbitals, which aren't counted, often outweigh it."]}, "run_times": {"this_property": ["r²SCAN single point with electric field gradients (44 atoms, 128 k-points): 8 s on 16 vCPUs (Intel Xeon).", "r²SCAN single point (44 atoms, 128 k-points): 7 s on 16 vCPUs (Intel Xeon).", "Together these used 4.0 vCPU-minutes."]}}